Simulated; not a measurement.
{"formula": "V10Mo", "space_group": "C2/m", "property": "relaxed structure and formation energy", "method": {"name": "r²SCAN", "program": "dft", "known_error": "On magnetic metals in our tests, it missed measured formation enthalpies by 0.08 eV per atom and volumes by 2% on average. Its competing phases and elements may have used any of our builds. Put on one zero, their energies agreed within 0.13 meV per atom in nine of ten, but about one magnetic run in fifty ended in another state."}, "notes": ["A learned potential took the relaxation's first steps, and DFT finished it. No distortion of lower symmetry was looked for, except any that an order of spins or orbitals brings, so the crystal may be unstable against one.", "The hull is built from a list of measured and predicted phases of these elements, in the same method. Most of those were relaxed by a learned potential and then loosely by DFT, which in a few left the potential's cell as it was.", "In our tests the cohesive energies of 22 transition metals missed by 0.4 eV per atom on average, and a compound carries its elements' errors in proportion.", "The states at the Fermi level are averaged over about 0.1 eV.", "A label such as V1 counts that element's sites, in the structure's order.", "The formation energy is relative to bcc V and bcc Mo.", "Our list of phases has no other structure of this formula, so none was compared."], "caution": "Some of these results are doubtful; see the notes after them.", "values": {"formation_energy_eV_per_atom": -0.035, "energy_above_hull_meV_per_atom": 11, "cohesive_energy_eV_per_atom": 4.79, "band_gap_eV": 0.0, "states_at_fermi_level_per_eV_per_atom": 1.27, "unenhanced_sommerfeld_coefficient_mJ_per_K2_per_mol_of_atoms": 2.99, "density_g_per_cm3": 6.73, "volume_Å3_per_atom": 13.59, "magnetic_order": "antiferromagnetic", "kind_of_order_is_decided_in_this_method": false, "net_moment_μB_per_formula_unit": 0.0, "dimensions_of_bonding": 3, "is_polar": false, "nearest_neighbours_Å": {"V–V": 2.53, "V–Mo": 2.6}, "neighbours": {"V1": "13 V (7 at 2.59 to 2.62 and 6 at 2.98 to 3.03 Å) and 1 Mo at 2.60 Å", "V2": "13 V (7 at 2.58 to 2.66 and 6 at 2.99 to 3.02 Å) and 1 Mo at 2.62 Å", "V3": "13 V at 2.53 to 3.00 Å and 1 Mo at 3.05 Å", "V4": "12 V (6 at 2.58 to 2.65 and 6 at 3.00 to 3.03 Å) and 2 Mo at 2.60 Å", "V5": "12 V (8 at 2.53 to 2.65 and 4 at 2.98 to 2.99 Å) and 2 Mo at 3.04 Å", "Mo": "14 V (8 at 2.60 to 2.62 and 6 at 3.04 to 3.05 Å)"}, "lowest_mixture_of_other_formulas": [{"formula": "V14Mo", "space_group": "P-1", "share_of_atoms": 0.927, "formation_energy_eV_per_atom": -0.04, "structure_is_from": "our own calculations"}, {"formula": "V3Mo2", "space_group": "R-3m", "share_of_atoms": 0.073, "formation_energy_eV_per_atom": -0.121, "structure_is_by_analogy": true}], "energy_above_that_mixture_meV_per_atom": 11}, "structure": {"cell": {"a": 12.349, "b": 4.245, "c": 6.571, "beta": 119.79}, "sites": [["V", "4i", 0.0897, 0, 0.4514], ["V", "4i", 0.1831, 0, 0.9079], ["V", "4i", 0.2763, 0, 0.3705], ["V", "4i", 0.3639, 0, 0.8183], ["V", "4i", 0.4522, 0, 0.2776], ["Mo", "2a", 0, 0, 0]], "relaxed_in": "r²SCAN", "before_relaxation": {"source": "a guess, made by putting other elements into another crystal's structure, and relaxing or resizing it with learned potentials", "space_group": "C2/m", "cell": {"a": 12.381, "b": 4.216, "c": 6.56, "beta": 120.16}, "sites": [["V", "4i", 0.0917, 0, 0.4572], ["V", "4i", 0.1836, 0, 0.9104], ["V", "4i", 0.2759, 0, 0.3685], ["V", "4i", 0.363, 0, 0.8172], ["V", "4i", 0.4534, 0, 0.2777], ["Mo", "2a", 0, 0, 0]]}}, "notes_on_the_results": {"notes": ["The relaxed crystal is itself among the listed phases, one built by analogy with a form of V₈MoTc₂.", "The magnetic order is undecided, since the lowest states are too close to rank with confidence. DFT often gives a metal weak moments that the real one lacks, so this one's may not be real."]}, "run_times": {"relaxation_and_ground_state": ["The learned potential PET-OMat, first guess at the structure, which DFT may not use (11 atoms): 12 s on 4 vCPUs (AMD EPYC).", "r²SCAN single point, 2 runs (11 atoms): 11 s (240 k-points, light settings) and 37 s (72 k-points, spin-polarised) on 4 vCPUs (AMD EPYC).", "r²SCAN single point, 65 runs: from 11 s (11 atoms, 240 k-points, spin-polarised, light settings) to 54 s (22 atoms, 135 k-points, spin-polarised, light settings) on 16 vCPUs (AMD EPYC), summing to 29 min.", "r²SCAN relaxation, 6 runs: from 14 s (11 atoms, 270 k-points, 6 steps) to 93 s (22 atoms, 320 k-points, spin-polarised, 5 steps) on 16 vCPUs (AMD EPYC), summing to 4.3 min.", "r²SCAN single point, 15 runs (11 atoms, 240 k-points, spin-polarised, light settings): 46 s to 5.3 min each on 16 vCPUs (AMD EPYC), summing to 37 min.", "r²SCAN single point with band energies (22 atoms, 320 k-points, bands at 225 k-points, spin-polarised): 1.7 min on 16 vCPUs (AMD EPYC).", "Together these used 19 vCPU-hours."]}}